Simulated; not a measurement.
{"formula": "CuZnCoF6", "space_group": "C2/c", "property": "phonon spectrum", "method": {"name": "harmonic phonons by finite displacements in r²SCAN+U", "program": "The DFT code for the forces and phonopy 4.13 for the interpolation, with our own scripts for the force constants and sums", "known_error": "In our tests of r²SCAN on magnetic insulators, mostly with a U, the highest optical frequency at Γ, without any longitudinal shift, was typically 1% from the measured one and at worst 35% (17 crystals), and the entropy, which lacks the spins' part, up to 22% too low (4)."}, "notes": ["The force constants are from frozen waves at 6 distinct wavevectors, on a superlattice that is at least 10 Å across.", "The LO–TO splitting is from Born charges and ε∞ found by perturbation theory with PBEsol+U, on the crystal as relaxed in PBEsol+U, with a U of 3.32 eV on Co and 7 eV on Cu, so the longitudinal modes and the highest frequency are less sure than the rest.", "The optical frequencies at Γ are without the shift of the longitudinal modes.", "The sums over the modes are given whether or not the crystal survives to each temperature, and leave out anharmonicity, thermal expansion and the spins' part.", "An instability between the calculated wavevectors could be missed, as could a weak one to a uniform strain.", "The Debye temperature is that of a Debye spectrum with the same mean frequency, and can lie far from the usual one, which rests on the sound waves.", "The dispersion's lines are in the reciprocal axes of the conventional cell, and run from Γ up to the wave that doubles the primitive cell. A point with * is interpolated, which is least sure for the lowest branches, and can make a real mode imaginary. At ζ = 0 the longitudinal modes have their shift for that direction.", "Wavevectors q are in the reciprocal axes of the conventional cell. After ≡ comes the shortest equivalent one.", "The remaining notes are on the crystal's structure and ground state.", "r²SCAN+U can choose the wrong magnetic order, or give one to a crystal that really has none."], "caution": "The crystal's structure or ground state is in some doubt; see the notes after the results.", "values": {"has_imaginary_modes": false, "highest_frequency_cm-1": 523, "optical_frequencies_at_gamma_cm-1": [81, 86, 99, 106, 118, 127, 136, 147, 154, 167, 169, 171, 178, 192, 200, 205, 211, 222, 224, 224, 230, 235, 238, 243, 249, 257, 260, 261, 275, 289, 292, 295, 298, 313, 317, 325, 331, 364, 377, 379, 388, 398, 408, 419, 420, 439, 449, 460, 492, 496, 498], "highest_longitudinal_frequency_at_gamma_cm-1": 523, "frequencies_at_zone_boundary_cm-1": {"q = (0, 0, 1/2)": [51, 51, 54, 54, 86, 86, 96, 96, 151, 151, 154, 154, 160, 160, 188, 188, 194, 194, 210, 210, 221, 221, 227, 227, 243, 243, 250, 250, 255, 255, 273, 273, 287, 287, 301, 301, 314, 314, 320, 320, 367, 367, 391, 391, 413, 413, 434, 434, 452, 452, 493, 493, 501, 501], "q = (1, 0, 0) ≡ (0, 1, 0)": [70, 79, 85, 97, 100, 113, 116, 120, 128, 139, 144, 144, 147, 152, 158, 172, 178, 185, 196, 199, 206, 211, 230, 236, 240, 244, 249, 251, 259, 280, 281, 282, 286, 293, 295, 302, 328, 342, 343, 350, 352, 362, 372, 407, 417, 420, 428, 431, 452, 457, 476, 481, 484, 496], "q = (1/2, 1/2, 0)": [78, 85, 88, 94, 103, 111, 115, 120, 128, 131, 132, 155, 156, 162, 164, 167, 176, 185, 185, 193, 194, 213, 213, 231, 233, 236, 238, 252, 263, 270, 274, 286, 287, 307, 307, 312, 317, 332, 336, 349, 367, 379, 381, 406, 411, 412, 430, 440, 450, 451, 469, 477, 496, 503], "q = (1, 0, 1/2) ≡ (0, 1, 1/2)": [82, 82, 90, 90, 97, 97, 123, 123, 135, 135, 138, 138, 144, 144, 169, 169, 176, 176, 208, 208, 214, 214, 230, 230, 243, 243, 252, 252, 270, 270, 277, 277, 284, 284, 291, 291, 331, 331, 357, 357, 368, 368, 386, 386, 401, 401, 441, 441, 464, 464, 469, 469, 490, 490], "q = (1/2, 1/2, 1/2)": [82, 87, 90, 95, 96, 96, 120, 120, 128, 134, 137, 150, 154, 155, 160, 170, 178, 180, 192, 193, 196, 213, 215, 224, 233, 238, 254, 259, 262, 269, 276, 277, 285, 286, 313, 318, 325, 336, 345, 346, 362, 364, 386, 392, 415, 423, 431, 439, 446, 463, 473, 482, 492, 493]}, "dispersion_cm-1": {"(ζ, 0, 0)": {"ζ = 0": [0, 0, 0, 81, 86, 99, 108, 118, 127, 136, 150, 154, 167, 169, 171, 178, 193, 200, 205, 211, 222, 224, 230, 234, 238, 238, 243, 249, 257, 260, 261, 275, 290, 292, 295, 298, 313, 325, 331, 333, 365, 377, 379, 388, 400, 408, 419, 439, 449, 460, 492, 496, 498, 523], "ζ = 1/2*": [78, 84, 92, 96, 99, 102, 108, 123, 129, 131, 139, 152, 156, 159, 165, 175, 182, 182, 190, 192, 196, 198, 216, 221, 239, 245, 256, 257, 258, 268, 270, 273, 282, 290, 308, 314, 324, 340, 343, 353, 358, 386, 390, 392, 407, 415, 428, 435, 452, 457, 472, 477, 489, 508], "ζ = 1": [70, 79, 85, 97, 100, 113, 116, 120, 128, 139, 144, 144, 147, 152, 158, 172, 178, 185, 196, 199, 206, 211, 230, 236, 240, 244, 249, 251, 259, 280, 281, 282, 286, 293, 295, 302, 328, 342, 343, 350, 352, 362, 372, 407, 417, 420, 428, 431, 452, 457, 476, 481, 484, 496]}, "(0, ζ, 0)": {"ζ = 0": [0, 0, 0, 81, 86, 99, 106, 118, 128, 136, 147, 157, 167, 169, 172, 178, 192, 205, 211, 222, 224, 224, 230, 235, 235, 238, 243, 249, 258, 260, 261, 275, 289, 292, 298, 298, 313, 317, 325, 340, 364, 379, 388, 398, 408, 418, 420, 439, 448, 461, 466, 492, 496, 516], "ζ = 1/2*": [49, 51, 83, 87, 88, 98, 99, 114, 135, 136, 146, 150, 159, 162, 170, 174, 181, 195, 203, 211, 212, 220, 234, 235, 237, 241, 244, 254, 262, 266, 275, 278, 279, 291, 308, 312, 315, 322, 326, 347, 356, 380, 382, 400, 410, 423, 428, 437, 446, 454, 470, 489, 490, 506], "ζ = 1": [70, 79, 85, 97, 100, 113, 116, 120, 128, 139, 144, 144, 147, 152, 158, 172, 178, 185, 196, 199, 206, 211, 230, 236, 240, 244, 249, 251, 259, 280, 281, 282, 286, 293, 295, 302, 328, 342, 343, 350, 352, 362, 372, 407, 417, 420, 428, 431, 452, 457, 476, 481, 484, 496]}, "(0, 0, ζ)": {"ζ = 0": [0, 0, 0, 81, 86, 99, 108, 122, 127, 136, 150, 154, 167, 171, 178, 190, 193, 200, 205, 211, 222, 224, 224, 230, 238, 241, 243, 250, 257, 260, 261, 275, 292, 295, 298, 299, 313, 317, 325, 331, 365, 377, 379, 388, 408, 419, 419, 439, 449, 460, 492, 496, 498, 502], "ζ = 1/4*": [26, 28, 42, 74, 84, 85, 104, 118, 134, 138, 153, 157, 165, 170, 179, 188, 193, 199, 209, 211, 219, 224, 229, 230, 231, 244, 245, 251, 255, 260, 267, 275, 287, 295, 299, 301, 312, 313, 322, 328, 366, 370, 387, 389, 410, 417, 424, 440, 448, 458, 493, 495, 499, 502], "ζ = 1/2": [51, 51, 54, 54, 86, 86, 96, 96, 151, 151, 154, 154, 160, 160, 188, 188, 194, 194, 210, 210, 221, 221, 227, 227, 243, 243, 250, 250, 255, 255, 273, 273, 287, 287, 301, 301, 314, 314, 320, 320, 367, 367, 391, 391, 413, 413, 434, 434, 452, 452, 493, 493, 501, 501]}}, "density_of_states": {"bin_width_cm-1": 40, "percent_of_modes": [0, 3, 10, 11, 12, 10, 12, 9, 7, 6, 7, 7, 5, 0]}, "mean_frequency_cm-1": 264, "mean_frequency_by_element_cm-1": {"Cu": 203, "Zn": 186, "Co": 220, "F": 294}, "debye_temperature_of_the_mean_frequency_K": 506, "widest_gap_cm-1": 0, "zero_point_energy_meV_per_atom": 49.0, "vibrational_free_energy_meV_per_atom": {"50 K": 49, "100 K": 47, "200 K": 35, "298 K": 14, "600 K": -89, "1000 K": -283}, "vibrational_entropy_J_per_K_mol_atoms": {"50 K": 1.6, "100 K": 6.2, "200 K": 16.2, "298 K": 24.2, "600 K": 40.2, "1000 K": 52.6}, "isochoric_heat_capacity_J_per_K_mol_atoms": {"50 K": 3.6, "100 K": 10.3, "200 K": 18.3, "298 K": 21.4, "600 K": 24.0, "1000 K": 24.6}, "isochoric_specific_heat_at_298_K_J_per_g_K": 0.639, "mean_on_site_force_constant_N_per_m": {"Cu": 197, "Zn": 184, "Co": 219, "F": 112}, "rms_displacement_along_one_axis_at_298_K_Å": {"Cu": 0.083, "Zn": 0.093, "Co": 0.089, "F": 0.104}, "rms_displacement_along_one_axis_at_0_K_Å": {"Cu": 0.042, "Zn": 0.044, "Co": 0.043, "F": 0.062}, "rms_displacement_by_axis_at_298_K_Å": {"Cu": {"a": 0.081, "b": 0.087, "c": 0.082}, "Zn": {"a": 0.085, "b": 0.086, "c": 0.107}, "Co": {"a": 0.08, "b": 0.081, "c": 0.103}, "F": {"a": 0.101, "b": 0.104, "c": 0.108}}}, "structure": {"cell": {"a": 5.088, "b": 9.118, "c": 8.843, "beta": 91.4}, "sites": [["Cu", "4a", 0, 0, 0], ["Zn", "4e", 0, 0.3217, 0.25], ["Co", "4e", 0, 0.653, 0.25], ["F", "8f", 0.1622, 0.1492, 0.3767], ["F", "8f", 0.1791, 0.4908, 0.3724], ["F", "8f", 0.1809, 0.1849, 0.8648]], "relaxed_in": "r²SCAN+U (U = 2.3 eV on Co)", "starting_structure": "a calculated one from the Alexandria database"}, "ground_state": {"method": "r²SCAN+U", "program": "dft", "energy_above_hull_meV_per_atom": 49, "magnetic_order": "antiferromagnetic", "kind_of_order_is_decided_in_this_method": false}, "notes_on_the_results": {"notes": ["The zone's boundary is listed only where a wave doubles the cell. The softest mode there has 39% of its kinetic energy on F, 25% on Zn, 20% on Co and 16% on Cu.", "The spectrum has no gap wider than 6 cm⁻¹.", "The forces are those of its calculated antiferromagnetic order at 0 K.", "The remaining notes are on the crystal's structure and ground state.", "The crystal's relaxation began in space group P-31c with 18 atoms in the primitive cell, and didn't keep that symmetry.", "The magnetic order is undecided, since the lowest states are too close to rank with confidence.", "The crystal has moments on Cu, which has no U, and in our tests on such compounds the gap in r²SCAN+U was typically a third of HSE06's."]}, "run_times": {"this_property": ["r²SCAN+U single point, 134 runs (spin-polarised): from 37 s (36 atoms, 64 k-points) to 2.2 min (72 atoms, 32 k-points) on 16 vCPUs (AMD EPYC), summing to 3.4 h.", "PBEsol+U single point, 2 runs (36 atoms, 24 k-points, spin-polarised): 27 to 32 s each on 4 vCPUs (AMD EPYC).", "PBEsol+U single point (36 atoms, 90 k-points, spin-polarised): 34 s on 16 vCPUs (AMD EPYC).", "PBEsol+U search for the lowest filling of the orbitals (36 atoms, 12 k-points, spin-polarised, light settings): 59 s on 16 vCPUs (AMD EPYC).", "PBEsol+U relaxation (36 atoms, 24 k-points, spin-polarised, 5 steps): 20 s on 16 vCPUs (AMD EPYC).", "PBEsol+U single point with band energies, 2 runs (36 atoms, 90 k-points, spin-polarised): 23 s (bands at 5 k-points) and 75 s (bands at 47 k-points) on 16 vCPUs (AMD EPYC).", "PBEsol+U DFPT permittivity and Born charges with their ground state (36 atoms, 45 k-points, further k-points of its own for the field's response, spin-polarised): 6.5 min on 16 vCPUs (AMD EPYC).", "phonopy, phonon spectrum and thermal properties from given force constants (18 atoms): 10 s on 4 vCPUs (AMD EPYC).", "phonopy, phonon density of states from given force constants (18 atoms): 4 s on 4 vCPUs (AMD EPYC).", "phonopy, phonon dispersion from given force constants (18 atoms): 2 s on 4 vCPUs (AMD EPYC).", "Together these used 57 vCPU-hours."]}}